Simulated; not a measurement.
{"formula": "Cu2GaAlSe4", "space_group": "I-42m", "property": "point defect", "of": {"defect": "Cu vacancy"}, "method": {"name": "HSE06 supercell at one k-point, with the atoms held where r²SCAN left them after a search in PBEsol, and corrected for its size", "program": "VASP 6.6.1, with our DFT code for the band gap and the permittivities, and pydefect 0.10.1 for the correction"}, "notes": ["Charges from +1 to −1 were calculated, in a supercell of 48 atoms whose images lie 10.4 Å apart. There, at one mean-value k-point, away from Γ, VASP relaxed six defect structures with PBEsol, and then, with r²SCAN, the best at each charge that the defect held. A relaxation stops, often at its first step in the second functional, once it is predicted to gain under 4 meV more in the first or 8 meV in the second, and that gain is counted. One that runs out of steps may have up to 50 meV left. The size correction (after Kumagai and Oba) uses a static permittivity of 9.9 to 10.7 by axis.", "A shallow level's depth isn't the hybrid's own, since the model takes its mass and permittivity from the study in r²SCAN.", "The remaining notes are on the crystal's structure and ground state.", "r²SCAN puts Cu's and Ag's filled d levels too high, so such a compound's gap is typically 0.6 to 1.1 eV too narrow, and can close."], "caution": "Some of these results are doubtful; see the notes after them.", "structure": {"cell": {"a": 5.542, "c": 11.294}, "sites": [["Cu", "4d", 0, 0.5, 0.25], ["Ga", "2a", 0, 0, 0], ["Al", "2b", 0, 0, 0.5], ["Se", "8i", 0.2481, 0.2481, 0.3728]], "relaxed_in": "r²SCAN", "starting_structure": "a calculated one from the Alexandria database"}, "values": {"host_band_gap_eV": 1.37, "stable_charges": [0, -1], "transition_levels": [{"charges": "0/-1", "above_valence_band_eV": 0.08, "below_conduction_band_eV": 1.29, "kind": "shallow acceptor"}]}, "ground_state": {"method": "r²SCAN", "program": "our DFT code", "energy_above_hull_meV_per_atom": 13, "magnetic_order": "none"}, "notes_on_the_results": {"notes": ["VASP then ran HSE06 on two of the defect's structures and on the perfect cell, with the atoms held. Those are the states that were stable in r²SCAN or might become so, and the hybrid hasn't tested any other charge. The valence-band top is the perfect cell's highest level, moved by r²SCAN's step from its k-point to the true top, and the gap of 1.4 eV is HSE06's by our DFT code.", "As the Fermi level rises through the gap, the defect's charge goes from 0 to −1. (0/−1) is shallow: no deeper state of its hole was found, and a hydrogen-like model with a calculated band mass of 0.62 free-electron masses binds it by roughly 0.077 eV. No positive state was found to be stable in the gap.", "Counting from the valence-band top, the study from r²SCAN's energies, in the same gap, has (0/−1) shallow, about 0.077 eV from the valence-band top by a hydrogen-like model.", "At a charge of −1, its 4 nearest Se (at first 2.40 Å away) move about 0.1 Å inwards.", "In HSE06 some of the charge is in a band at a charge of 0, so that state is left out.", "These further numbers aren't settled. A state at a charge of 0 isn't counted, since some of the charge is in a band. If it is counted, then by HSE06's own states, at 0 and −1, (0/−1) lies 0.03 eV above the valence-band top. The energy of so spread a hole depends on the cell. At its one k-point, the perfect crystal's highest filled level lies 0.27 eV below the valence-band top, and the hole gains up to 0.13 eV by exchange with itself.", "The remaining notes are on the crystal's structure and ground state.", "Another structure of this formula, one from the Materials Project in space group I-4, lies 12 meV per atom below the crystal."], "on_the_method": {"known_error": "This sort of defect wasn't checked systematically, but donors' levels deeper than 0.1 eV were 0.3 eV from measured ones on average, and anion vacancies' 0.5 eV."}}, "run_times": {"this_property": ["Our DFT code, r²SCAN single point (8 atoms, 75 k-points): 7 s on 4 vCPUs (AMD EPYC).", "Our DFT code, HSE06 single point with band energies (8 atoms, 5×5×5 k-mesh, bands at 1 k-point): 75 s on 16 vCPUs (AMD EPYC).", "Our DFT code, r²SCAN single point with band energies (8 atoms, 147 k-points, bands at 4 k-points): 8 s on 4 vCPUs (AMD EPYC).", "Our DFT code, r²SCAN DFPT Γ-point phonons, permittivity and Born charges with their ground state (8 atoms, 245 k-points, further k-points of its own for the field's response): 2.5 min on 16 vCPUs (Intel Xeon).", "pydefect, finite-size charge corrections, 6 runs: 2 to 3 s each on 4 vCPUs, summing to 13 s.", "Its runs, timed or not, include those on the perfect crystal, and the semilocal search for the defect's structures."]}}